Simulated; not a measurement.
{"formula": "Tl2RuBrCl5", "space_group": "Fmm2", "property": "band gap", "method": {"name": "HSE06, without phonons or spin–orbit coupling", "program": "dft", "known_error": "In our one test on a magnet of a 4d or 5d metal HSE06's gap was about 2 eV wider than the measured one, and in 44 magnetic insulators of 3d metals it missed by 0.7 eV on average."}, "notes": ["Whether the gap is direct is judged in the zone of the magnetic cell, which is twice as large as the crystal's primitive cell and folds its bands.", "Spin–orbit coupling, which is left out, may change this gap.", "The remaining notes are on the crystal's structure and ground state.", "The magnetic orders were compared without spin–orbit coupling, which is strong on Ru, and can change which is lowest.", "r²SCAN+rVV10 can choose the wrong magnetic order, or give one to a crystal that really has none."], "structure": {"cell": {"a": 9.324, "b": 9.959, "c": 10.009}, "sites": [["Tl", "8b", 0.25, 0.25, 0], ["Ru", "4a", 0, 0, 0.2494], ["Br", "4a", 0, 0, 0.4973], ["Cl", "4a", 0, 0, 0.0139], ["Cl", "8c", 0, 0.2358, 0.2498], ["Cl", "8d", 0.2463, 0, 0.2513]], "relaxed_in": "r²SCAN+rVV10", "starting_structure": "a calculated one from the Alexandria database"}, "values": {"band_gap_eV": 1.43, "gap_type": "indirect", "least_direct_gap_eV": 1.49, "band_gap_with_spin_orbit_eV": null}, "ground_state": {"method": "r²SCAN+rVV10", "program": "dft", "energy_above_hull_meV_per_atom": 2, "band_gap_eV": 0.3, "band_gap_with_spin_orbit_eV": 0.3, "magnetic_order": "antiferromagnetic"}, "notes_on_the_results": {"notes": ["HSE06 with spin–orbit coupling isn't set up here for magnets. The change that the coupling makes in r²SCAN+rVV10 would leave a gap of 1.43 eV, but what it does to this partly filled shell there needn't hold in HSE06.", "The remaining notes are on the crystal's structure and ground state.", "The crystal's relaxation began in space group I4mm with 9 atoms in the primitive cell, and didn't keep that symmetry."]}, "run_times": {"this_property": ["HSE06 single point with band energies (18 atoms, 3×3×3 k-mesh, bands at 6 k-points, spin-polarised): 48 s on 16 vCPUs (AMD EPYC)."]}}